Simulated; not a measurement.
{"formula": "ZnMnO3", "space_group": "Pnma", "property": "effective masses", "method": {"name": "r²SCAN+U without spin–orbit coupling or phonons, as the bare bands' conductivity masses, averaged over each edge's carriers at 300 K", "program": "The DFT code and BoltzTraP2 26.3.1", "known_error": "We have no test on magnets, whose masses depend strongly on the functional and the U."}, "notes": ["A carrier's mass is the harmonic mean over directions.", "The distance to the next band is the least at one k-point, among the states within 0.1 eV of the edge.", "A density-of-states mass is that of one band with both spins which would hold as many carriers.", "The moments are held in their order, which a real crystal may have lost at 300 K. Another order, even of nearly the same energy, can halve or double a heavy mass.", "These masses can depend strongly on the U, and with the same U two codes differed by a quarter in one of our tests. Real carriers in such a crystal may hop as small polarons, which are left out.", "Coordinates of k are in the reciprocal axes of the conventional cell.", "The remaining notes are on the crystal's structure and ground state.", "In our tests on oxides, the gap in r²SCAN with a U missed measured ones by 0.5 eV on average, and was about as often too wide as too narrow.", "r²SCAN+U can choose the wrong magnetic order, or give one to a crystal that really has none."], "caution": "Some of these results are doubtful; see the notes after them.", "values": {"electron_mass_mₑ": 2.4, "electron_masses_by_direction_mₑ": {"along b": 1.3, "along a": 3.1, "along c": 8.3}, "electron_density_of_states_mass_mₑ": 4.3, "effective_density_of_conduction_states_at_300_K_per_cm3": 2.3e+20, "conduction_bottom_at": "near k = (0.33, 0.3, 0)", "distance_to_the_next_conduction_band_of_its_spin_eV": 0.0, "distance_to_the_conduction_bottom_of_the_other_spin_eV": 0.78, "hole_mass_mₑ": 2.5, "hole_masses_by_direction_mₑ": {"along b": 1.1, "along c": 3.4, "along a": 50}, "hole_density_of_states_mass_mₑ": 3.4, "effective_density_of_valence_states_at_300_K_per_cm3": 1.6e+20, "valence_top_at": "zone-boundary point k = (0, 0, 0.5)", "distance_to_the_next_valence_band_of_its_spin_eV": 0.0, "distance_to_the_valence_top_of_the_other_spin_eV": 0.31}, "structure": {"cell": {"a": 9.446, "b": 2.934, "c": 8.053}, "sites": [["Zn", "4c", 0.1095, 0.25, 0.0943], ["Mn", "4c", 0.0694, 0.25, 0.6334], ["O", "4c", 0.025, 0.25, 0.8601], ["O", "4c", 0.0631, 0.25, 0.3947], ["O", "4c", 0.3037, 0.25, 0.1434]], "relaxed_in": "r²SCAN+U (U = 1.7 eV on Mn)", "starting_structure": "a calculated one from the Alexandria database"}, "ground_state": {"method": "r²SCAN+U", "program": "dft", "energy_above_hull_meV_per_atom": 88, "magnetic_order": "ferromagnetic", "kind_of_order_is_decided_in_this_method": false}, "notes_on_the_results": {"notes": ["Two bands of one spin meet at the valence top, to within 5 meV.", "The gap of these bands, 1.76 eV, is well under HSE06's, 2.99, but HSE06 can overstate the gaps of such compounds, so either may be the nearer.", "The remaining notes are on the crystal's structure and ground state.", "Another structure of this formula, one from the Materials Project in space group R-3, lies 81 meV per atom below the crystal.", "The magnetic order is undecided, since the lowest states are too close to rank with confidence.", "The gap depends on the order: in r²SCAN+U and on the same k-points, another state, with opposed spins and no net moment, has a gap that is 0.07 eV wider."]}, "run_times": {"this_property": ["r²SCAN+U single point with band energies, 9 runs (20 atoms, 180 k-points, spin-polarised): from 14 s (bands at 2 k-points) to 37 s (bands at 160 k-points) on 16 vCPUs (AMD EPYC), summing to 3.9 min.", "BoltzTraP2, band interpolation and Boltzmann transport (20 atoms, 12 bands, 612 irreducible k-points): 27 s on 4 vCPUs (AMD EPYC).", "Together these used 65 vCPU-minutes."]}}